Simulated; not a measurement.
{"formula": "HfPd9Bi2", "space_group": "P4/mmm", "property": "electric field gradients and quadrupole couplings", "method": {"name": "r²SCAN", "program": "our DFT code", "known_error": "In our tests on 74 crystals, 83 quadrupole couplings of various elements lay typically 10% from the measured ones, and within 25% four times in five, though small ones can be far off."}, "notes": ["The gradients are for atoms at rest. Vzz is the tensor's principal value of largest size. A coupling is the size of eQVzz/h, for the isotope's tabulated quadrupole moment Q (Stone, IAEA, INDC(NDS)-0833, 2021, and for Bi arXiv:2503.19488). A site's number counts its element's sites in the structure's order. The gradients are calculated with harder PAW data than usual, which can change the gradients at elements other than Bi by about a tenth.", "Spin–orbit coupling is left out, which can move the gradients at and beside Hf and Bi. In our tests it moved some heavy elements' by next to nothing, and Bi's in Bi₂Se₃ by over half."], "caution": "Some of these results are doubtful; see the notes after them.", "values": {"sites": {"Hf": {"Vzz_1e21_V_per_m2": 1.74, "asymmetry": 0.0, "isotope": "177Hf", "quadrupole_coupling_size_MHz": 142, "highest_NQR_line_MHz": 30.3}, "Pd1": {"Vzz_1e21_V_per_m2": -8.99, "asymmetry": 0.0, "isotope": "105Pd", "quadrupole_coupling_size_MHz": 144, "highest_NQR_line_MHz": 43.1}, "Pd2": {"Vzz_1e21_V_per_m2": -8.21, "asymmetry": 0.23, "isotope": "105Pd", "quadrupole_coupling_size_MHz": 131, "highest_NQR_line_MHz": 38.9}, "Pd3": {"Vzz_1e21_V_per_m2": -8.62, "asymmetry": 0.0, "isotope": "105Pd", "quadrupole_coupling_size_MHz": 138, "highest_NQR_line_MHz": 41.3}, "Pd4": {"Vzz_1e21_V_per_m2": -9.98, "asymmetry": 0.23, "isotope": "105Pd", "quadrupole_coupling_size_MHz": 159, "highest_NQR_line_MHz": 47.3}, "Bi": {"Vzz_1e21_V_per_m2": 6.18, "asymmetry": 0.0, "Vzz_axis": "along c", "isotope": "209Bi", "quadrupole_coupling_size_MHz": 63.0, "highest_NQR_line_MHz": 10.5}}}, "structure": {"cell": {"a": 4.056, "c": 12.24}, "sites": [["Hf", "1a", 0, 0, 0], ["Pd", "1c", 0.5, 0.5, 0], ["Pd", "2e", 0, 0.5, 0.5], ["Pd", "2h", 0.5, 0.5, 0.3285], ["Pd", "4i", 0, 0.5, 0.1559], ["Bi", "2g", 0, 0, 0.3322]], "relaxed_in": "r²SCAN", "starting_structure": "a calculated one from the Alexandria database"}, "ground_state": {"method": "r²SCAN", "program": "our DFT code", "energy_above_hull_meV_per_atom": 20, "magnetic_order": "none"}, "notes_on_the_results": {"notes": ["At Bi, a coarser mesh of k-points changes the gradient by 22%.", "By Löwdin's projections, Bi's p orbital along the axis of Vzz holds 1.02 electrons, and the two across it 1.04 each on average. These counts move charge from anions to cations, so they compare only between sites with like neighbours, and to about 0.03 electron. In our tests an imbalance of under 0.2 electron followed the gradient poorly.", "The gradient at Pd1, Pd2, Pd3 and Pd4 is what is left of large parts that cancel. In our repeats of gradients over 0.3 × 10²¹ V/m² that passed our other checks, our DFT code's and VASP's sizes differed by over a quarter at 3 of 36 sites of Pd and 12 of 55 of Pt.", "At Hf, Pd1, Pd2, Pd3 and Pd4, a coarser mesh of k-points may change the gradient by up to a quarter, or by 0.04 × 10²¹ V/m² where it is small."]}, "run_times": {"this_property": ["Our DFT code, r²SCAN single point with electric field gradients (12 atoms, 968 k-points, 800 eV cutoff): 56 s on 16 vCPUs (AMD EPYC).", "Our DFT code, r²SCAN single point with electric field gradients (12 atoms, 432 k-points, 800 eV cutoff): 1.7 min on 4 vCPUs (AMD EPYC).", "Our DFT code, r²SCAN single point (12 atoms, 432 k-points): 48 s on 4 vCPUs (AMD EPYC).", "Together these used 25 vCPU-minutes."]}}